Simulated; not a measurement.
{"formula": "BaTa6O16", "space_group": "Amm2", "property": "surface energy and band edges", "of": {"face": "(0 1 0)", "terminations": ["half a plane of O, with O at 0.24 Å, O at 0.51 Å, Ta2O2 at 0.65 Å, Ta2O2 at 1.88 Å, O at 2.02 Å, O at 2.29 Å, 2 O at 2.55 Å and BaTa2O4 at 3.84 Å beneath it as cut", "half a plane of O, with BaTa2O4 at 1.26 Å, 2 O at 2.54 Å and O at 2.81 Å beneath it as cut"]}, "method": {"name": "r²SCAN on a slab", "program": "dft"}, "notes": ["The cut leaves half of one plane on each side, and a face that ends in a whole plane can have very different values.", "The cut breaks 8.5 Ta–O (1.99 to 2.13 Å) and 5.1 Ba–O (2.75 to 2.89 Å) bonds per nm², for the two new faces together.", "The slab's two sides differ, so its energy and stress are their means, and any pair of numbers is in the order of the terminations.", "The slab is bare and stoichiometric. A learned potential (PET-OMat) chose its cut.", "The values leave out spin–orbit coupling.", "The remaining notes are on the crystal's structure and ground state.", "The gap in r²SCAN is typically 20 to 30% too narrow, by our tests."], "caution": "Some of these results are doubtful; see the notes after them.", "structure": {"cell": {"a": 3.882, "b": 10.283, "c": 15.124}, "sites": [["Ba", "2a", 0, 0, -0.0001], ["Ta", "2b", 0.5, 0, 0.1943], ["Ta", "2b", 0.5, 0, 0.4074], ["Ta", "4e", 0.5, 0.1852, 0.5848], ["Ta", "4e", 0.5, 0.1858, 0.8334], ["O", "2a", 0, 0, 0.1856], ["O", "2a", 0, 0, 0.4032], ["O", "2b", 0.5, 0, 0.5427], ["O", "2b", 0.5, 0, 0.8777], ["O", "4d", 0, 0.1763, 0.8515], ["O", "4d", 0, 0.1908, 0.5812], ["O", "4e", 0.5, 0.1225, 0.2944], ["O", "4e", 0.5, 0.1269, 0.0951], ["O", "4e", 0.5, 0.1504, 0.7112], ["O", "4e", 0.5, 0.1983, 0.4473]], "relaxed_in": "r²SCAN", "starting_structure": "a calculated one from the Materials Project", "slab": {"atoms": 69, "thickness_A": 15.4, "surface_cell": {"a": 3.88, "b": 15.12, "gamma": 90.0}}}, "values": {"mean_surface_energy_J_per_m2": null, "ionisation_energy_eV": null, "electron_affinity_eV": null}, "ground_state": {"method": "r²SCAN", "program": "dft", "energy_above_hull_meV_per_atom": 7, "magnetic_order": "none"}, "notes_on_the_results": {"notes": ["As cut, the slab has an electric field inside, from a polar cut or from charge that passes between its sides, and it wasn't relaxed. Another termination of this face needn't have one. Such a field tilts a slab's levels, and makes its energy depend on its thickness. So its figures are unreliable, and none is given as a value."], "on_the_method": {"known_error": "None applies, since it gives no value."}}, "run_times": {"this_property": ["The learned potential PET-OMat, first guess at the structure, which DFT may not use (23 atoms): 10 s on 4 vCPUs (Intel Xeon).", "The learned potential PET-OMat, screening and relaxations of candidate slabs, 5 runs (at most 128 atoms): from 2.2 min (1 face) to 12 min (12 faces) on 16 vCPUs, summing to 26 min.", "r²SCAN single point, 22 runs: from 34 s (69 atoms, 12 k-points, cell with vacuum) to 11 min (115 atoms, 56 k-points, cell with vacuum) on 16 vCPUs (AMD EPYC), summing to 62 min.", "r²SCAN single point, 7 runs: from 22 s (23 atoms, 60 k-points) to 59 s (23 atoms, 128 k-points) on 4 vCPUs (AMD EPYC), summing to 4.0 min.", "r²SCAN relaxation in a fixed cell, 2 runs (5 k-points, cell with vacuum): 56 s (69 atoms, 9 steps) and 2.6 min (115 atoms, 10 steps) on 16 vCPUs (AMD EPYC).", "r²SCAN single point with band energies (115 atoms, 16 k-points, bands at 21 k-points, cell with vacuum): 4.5 min on 16 vCPUs (AMD EPYC).", "r²SCAN single point with band energies, 2 runs (23 atoms, bands at 1 k-point): 19 s (32 k-points) and 29 s (54 k-points) on 4 vCPUs (AMD EPYC).", "HSE06 single point with band energies (23 atoms, 54 k-points, bands at 3 k-points): 48 s on 16 vCPUs (AMD EPYC).", "Together these used 26 vCPU-hours.", "These runs were for 7 cuts of its faces together."]}}